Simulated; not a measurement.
{"formula": "FeCo3", "space_group": "Fm-3m", "property": "magnetocrystalline anisotropy and orbital moments", "method": {"name": "r²SCAN with spin–orbit coupling, by second variation with a local stand-in for r²SCAN's exchange–correlation kernel in the spins' response", "program": "dft", "known_error": "We haven't tested its orbital moments against measurements."}, "notes": ["Orbital moments are means over a site's atoms, within atomic spheres, in second variation, and positive where parallel to the atom's spin.", "The finest k-mesh has 1,024 points, with 38 empty bands and a smearing of 0.1 eV.", "An element's sites are numbered as they come in the structure.", "The remaining notes are on the crystal's structure and ground state.", "r²SCAN puts the magnetic metals Cr, Fe and Co too low in energy beside many of their compounds, so one that has been made can seem unstable, most of all where that element is among its competing phases.", "r²SCAN can give a metal moments that are too large, or that the real one lacks, and can choose the wrong order."], "values": {"anisotropy_constant_MJ_per_m3": null, "spin_magnetisation_T": 2.24, "orbital_moments_μB": {"spins along a": {"Fe": 0.044, "Co1": 0.091, "Co2": 0.06}}}, "structure": {"cell": {"a": 5.634}, "sites": [["Fe", "4a", 0, 0, 0], ["Co", "4b", 0.5, 0.5, 0.5], ["Co", "8c", 0.25, 0.25, 0.25]], "relaxed_in": "r²SCAN", "starting_structure": "an ordered model of a disordered alloy, made by putting other elements into a structure from the Materials Project or the Crystallography Open Database and relaxing it with the learned potential PET-OMat"}, "ground_state": {"method": "r²SCAN", "program": "dft", "energy_above_hull_meV_per_atom": 29, "magnetic_order": "ferromagnetic"}, "notes_on_the_results": {"notes": ["Spin–orbit coupling is added to the collinear state by second variation. In r²SCAN the spin moments within atomic spheres are Fe 2.94, Co1 2.08, Co2 2.02 μB.", "The crystal and its order are cubic, so to second order in the coupling no direction is favoured. The fourth-order constant that is left isn't calculated. In a metal it is usually some hundredths of a MJ/m³, but can be much more where an atom has a large orbital moment."]}, "run_times": {"this_property": ["r²SCAN single point with force-theorem magnetic anisotropy (4 atoms, 1,024 k-points, spin-polarised): 17 s on 4 vCPUs (AMD EPYC)."]}}